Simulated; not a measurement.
{"formula": "MgZr3Co8", "space_group": "R3m", "property": "plasma frequency and Fermi velocity", "method": {"name": "r²SCAN", "program": "The DFT code and BoltzTraP2 26.3.1", "known_error": "In our tests on 28 metals, its plasma frequencies missed the measured ones by 13% in the median and were mostly too high, most of all in the magnets Fe and FeSn, at 1.7 and 2.6 times the measured."}, "notes": ["BoltzTraP2 interpolated the bands from 396 irreducible k-points. The sums over the Fermi surface are at 300 K, without spin–orbit coupling. The plasma frequency is Drude's, unscreened. All electrons are taken to have one mean free path λ, which isn't calculated. Correlations that make electrons heavier are left out.", "These are the figures of the magnetic order that is given, and can change much with that order.", "The remaining notes are on the crystal's structure and ground state.", "r²SCAN puts the magnetic metals Cr, Fe and Co too low in energy beside many of their compounds, so one that has been made can seem unstable, most of all where that element is among its competing phases.", "r²SCAN can give a metal moments that are too large, or that the real one lacks, and can choose the wrong order."], "values": {"plasma_frequency_eV": 2.78, "rms_fermi_velocity_1e5_m_per_s": 1.99, "resistivity_times_mean_free_path_1e-16_ohm_m2": 16.0, "lowest_plasma_frequency_eV": 2.65, "highest_plasma_frequency_eV": 2.84, "resistivity_times_mean_free_path_along_best_axis_1e-16_ohm_m2": 15.3, "resistivity_times_mean_free_path_along_worst_axis_1e-16_ohm_m2": 17.8, "spin_polarisation_of_current_percent": 49}, "structure": {"cell": {"a": 4.877, "c": 23.941}, "sites": [["Mg", "3a", 0, 0, 0], ["Zr", "3a", 0, 0, 0.1225], ["Zr", "3a", 0, 0, 0.503], ["Zr", "3a", 0, 0, 0.6301], ["Co", "3a", 0, 0, 0.3138], ["Co", "3a", 0, 0, 0.8143], ["Co", "9b", 0.1672, 0.8328, 0.3977], ["Co", "9b", 0.1672, 0.8328, 0.8975]], "relaxed_in": "r²SCAN", "starting_structure": "a calculated one from the Alexandria database"}, "ground_state": {"method": "r²SCAN", "program": "dft", "energy_above_hull_meV_per_atom": 17, "magnetic_order": "ferromagnetic"}, "notes_on_the_results": {"notes": ["The plasma frequency is 2.84 eV in the ab plane and 2.65 along c, with a root mean square of 2.78.", "The resistivity times λ is 15.3 × 10⁻¹⁶ Ω m² in the ab plane and 17.8 along c, with a harmonic mean of 16.0.", "The mean plasma frequency is 2.40 eV for the majority spin and 1.40 eV for the minority spin, which add in squares. In these sums the two spins have 0.26 and 0.76 states per eV and atom, with root-mean-square velocities of 3.38 and 1.16 × 10⁵ m/s. With one relaxation time, the current's spin polarisation is 49%, in favour of the majority spin."]}, "run_times": {"this_property": ["r²SCAN single point with band energies, 5 runs (12 atoms, 784 k-points, spin-polarised): from 34 s (bands at 58 k-points) to 90 s (bands at 320 k-points) on 16 vCPUs (AMD EPYC), summing to 5.2 min.", "BoltzTraP2, band interpolation and Boltzmann transport, 3 runs (12 atoms, 19 bands): from 7 s (58 irreducible k-points) to 8 s (396 irreducible k-points) on 4 vCPUs (AMD EPYC), summing to 22 s.", "Together these used 85 vCPU-minutes."]}}